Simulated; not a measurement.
{"formula": "AlP", "space_group": "F-43m", "property": "a dopant's or impurity's charge states, levels and formation energy", "of": {"defect": "Sr on Al's site"}, "series": ["Guests on Al's site in AlP (F-43m)", "Sr on Al's site in different crystals"], "results": {"r²SCAN": {"method": {"name": "r²SCAN supercell at one k-point, searched from several starting structures in PBEsol, corrected for its size, and set against HSE06's band edges, with the energies of the states that are stable or nearly so from a larger supercell of 128 atoms", "program": "VASP 6.6.1 for the supercells and the alignment of the band edges, and our DFT code for the host's permittivities, gap in HSE06 and competing phases, with our own scripts for the search, the relaxations and the size correction", "known_error": "As it's run here, 23 levels of single acceptors were 0.20 eV from measured ones on average, or 48% of their mean depth, and mostly too deep. It gave no value for 1 more, which may be the harder ones. The tests of the method as it's run here weren't blind: the calculation, and our rules for which values count, were refined after results on those cases had been seen, though nothing was fitted to them. With earlier builds and no larger supercell, a blind test missed our pass mark on 15 acceptors, whose depths were 0.20 eV from measured ones on average (75% of the mean depth), and mostly too large. Localised holes have come out as much as 0.8 eV too deep, which for Zn in Ga₂O₃ was 108% of the measured depth. Formation energies were checked only for 8 interstitial 3d metals in Si, and were 0.43 eV (16%) from measured ones on average, and mostly too low.", "formation_energies": "They are VASP's, all raised by 0.01 eV, which is our DFT code's difference from it on single points at a charge of −1, each with its own elements. That is because VASP's PAW files here are lighter."}, "values": {"host_band_gap_in_HSE06_eV": 2.28, "stable_charges": [1, 0, -1], "transition_levels": [{"charges": "+1/0", "above_valence_band_eV": null, "below_conduction_band_eV": null}, {"charges": "0/-1", "rests_on": "the carrier's orbital in the distorted cell without it, which avoids self-interaction", "above_valence_band_eV": 1.07, "below_conduction_band_eV": 1.21}], "formation_energy_with_fermi_level_at_valence_band_top_eV": {"+1": 2.85, "0": 3.23, "-1": 4.3}, "formation_energy_with_fermi_level_in_mid_gap_eV": 3.16, "growth_for_these_energies": {"favours_the_defect": "most", "chemical_potentials_from_elements_at_0_K_eV": {"Sr": -2.39, "Al": -1.25}, "in_equilibrium_with": ["solid SrP₃ from the Materials Project", "solid Sr₃Al₂P₄ from the Materials Project"]}, "unpaired_electrons": {"+1": 0, "0": 1, "-1": 0}}, "bader_charges": {"method": "Bader's partition of r²SCAN's density in our DFT code, on VASP's structures and spins, in units of e. They are usually much smaller than formal charges.", "by_the_cell's_charge": {"+1": {"guest": 1.42, "atom_that_it_replaces": 2.21, "nearest_neighbours": [{"element": "Al", "count": 2, "mean_charge": 2.18, "in_the_perfect_crystal": 2.21}, {"element": "P", "count": 6, "mean_charge": -2.04, "in_the_perfect_crystal": -2.21}]}, "−1": {"guest": 1.37, "atom_that_it_replaces": 2.21, "nearest_neighbours": [{"element": "P", "count": 4, "mean_charge": -2.19, "in_the_perfect_crystal": -2.21}]}}}, "second_code": {"method": "Our DFT code repeated the stable states in r²SCAN as single points on VASP's structures and spins, with its own PAW files and its own energies of the elements. It then searched each for a lower electronic state, with the spin free and the atoms held. The structures, the band edges, any change in a larger supercell and any hydrogen-like estimate are taken from the first calculation, so those aren't checked. For a localised carrier only the closed shell at its structure was repeated, since its energy is taken from that.", "levels_above_valence_band": {"(0/−1)": {"VASP_eV": 1.07, "dft_eV": 1.07, "difference_as_percent_of_the_gap": -0.1}}, "formation_energy_from_the_elements_in_mid_gap": {"VASP_eV": 2.02, "dft_eV": 2.03, "difference_as_percent": 0.3}, "search_by_charge": {"+1": "It found no state more than 0.05 eV lower.", "−1": "It found no state more than 0.05 eV lower."}}}, "HSE06": {"method": {"name": "HSE06 supercell at one k-point, with the atoms relaxed from where r²SCAN left them after a search in PBEsol, and corrected for its size, with r²SCAN's changes of energy in a larger supercell of 128 atoms", "program": "Our DFT code, after the semilocal runs in VASP 6.6.1, with our own scripts for the search, the relaxations and the size correction", "known_error": "As it's run here, 22 levels of single acceptors were 0.12 eV from measured ones on average, or 29% of their mean depth. It gave no value for 2 more, which may be the harder ones. The tests of the method as it's run here weren't blind: the calculation, and our rules for which values count, were refined after results on those cases had been seen, though nothing was fitted to them. It usually binds a localised hole less deeply than the study in r²SCAN does."}, "values": {"host_band_gap_eV": 2.28, "stable_charges": [1, 0, -1], "transition_levels": [{"charges": "+1/0", "above_valence_band_eV": 0.43, "below_conduction_band_eV": 1.85}, {"charges": "0/-1", "above_valence_band_eV": 0.97, "below_conduction_band_eV": 1.32}]}}, "DD-RSH-CAM": {"method": {"name": "DD-RSH-CAM supercell at one k-point, with the atoms relaxed from where r²SCAN left them after a search in PBEsol, and corrected for its size, with r²SCAN's changes of energy in a larger supercell of 128 atoms", "program": "Our DFT code, after the semilocal runs in VASP 6.6.1, with our own scripts for the search, the relaxations and the size correction", "known_error": "As it's run here, 20 levels of single acceptors were 0.53 eV from measured ones on average, or 122% of their mean depth, and mostly too deep. We count that as a miss. It gave no value for 4 more, which may be the harder ones. The tests of the method as it's run here weren't blind: the calculation, and our rules for which values count, were refined after results on those cases had been seen, though nothing was fitted to them. Localised holes have come out over 1 eV too deep, which for Li in MgO is over 150% of the measured depth."}, "values": {"host_band_gap_eV": 2.49, "stable_charges": [1, 0, -1], "transition_levels": [{"charges": "+1/0", "above_valence_band_eV": 0.56, "below_conduction_band_eV": 1.93}, {"charges": "0/-1", "above_valence_band_eV": 1.12, "below_conduction_band_eV": 1.37}]}}}, "agreement": "The functionals r²SCAN, HSE06 and DD-RSH-CAM agree that this defect can turn positive (a donor level) or negative (an acceptor level), and that it is stable at a charge of +1, 0 and −1. A level counts here however deep it is, and needn't dope the crystal. Of the levels that can be compared, (0/−1) differs most: r²SCAN, HSE06 and DD-RSH-CAM put it 47%, 43% and 45% of the way up their gaps, and differ by 4% of the gap. Levels that aren't settled in r²SCAN are left out of this comparison, and may differ more. These results aren't independent: the hybrids start from r²SCAN's structures and spins, or from each other's, and try no other charge, and r²SCAN takes HSE06's band edges.", "formation_energy_from_the_elements_in_mid_gap": {"about": "The guest comes from its element at 0 K, and any atom that it replaces returns to its own, so no compound limits their chemical potentials. The Fermi level is in the middle of HSE06's gap, and each method has its own lowest charge there. The elements have r²SCAN's structures and magnetic orders in each method, but for weak moments and moves worth under 0.05 eV, and any change that r²SCAN found in a larger supercell is added in each. Unless it's noted otherwise, the r²SCAN and rev-vdW-DF2 values are VASP's, shifted by our DFT code's difference from it on single points in r²SCAN. The HSE06 value comes from the same code and supercells as its levels, with no dispersion forces. The rev-vdW-DF2 value comes from single points in VASP on r²SCAN's structures and spins, at each charge within 0.5 eV of the lowest in r²SCAN. HSE06's and rev-vdW-DF2's formation energies haven't been checked against measurements.", "r²SCAN": {"program": "VASP, shifted towards our DFT code", "charge": -1, "energy_eV": 2.03}, "HSE06": {"program": "our DFT code", "charge": -1, "energy_eV": 2.11, "by_charge_with_fermi_level_at_valence_band_top_eV": {"+1": 1.85, "0": 2.28, "−1": 3.25}}, "rev-vdW-DF2": {"program": "VASP, shifted towards our DFT code", "charge": -1, "energy_eV": 2.01}, "agreement": {"on_the_sign": "they agree", "spread_eV": 0.1, "spread_as_percent_of_the_mean_size": 5}}, "explaining_quantities": {"about": "These are for the first supercell, and the charges that came out stable, except those whose energy is only an estimate. Each functional relaxes from the last one's structure, and stops once it's predicted to gain under 8 meV more (16 in r²SCAN, after its first step), so distances may be a few hundredths of an Å off its own minimum, or still the last one's. One k-point can split bonds that should be equal, by as much as 6% for a soft centre in a narrow gap, and so a splitting of that size doesn't show a real distortion. A guest's move off its site may be false too. Orbitals are Kohn–Sham ones at the supercell's one k-point, which misses the band edges, and count from that functional's own valence-band top with no correction for the cell's charge, so they aren't transition levels. The nearest atoms needn't all be bonded.", "host_band_edges_on_r²SCAN's_structure_with_the_mean_potentials_aligned": {"r²SCAN": {"valence_band_top_eV": 0.0, "conduction_band_bottom_eV": 1.93}, "HSE06": {"valence_band_top_eV": -0.3, "conduction_band_bottom_eV": 1.98}}, "host_static_permittivity_in_r²SCAN_principal_values": [9.5, 9.5, 9.5], "r²SCAN": {"moments_and_shares": "within VASP's atomic spheres", "nearest_atoms_of_the_replaced_atom_Å": {"P": [2.37, 2.37, 2.37, 2.37]}, "by_charge": {"+1": {"nearest_atoms_Å": {"P": [2.81, 2.9, 2.91, 2.91, 3.42, 3.42], "Al": [3.41, 3.41, 3.47, 3.48]}, "guest_off_its_site_Å": 1.02, "largest_move_of_a_host_atom_Å": 1.1, "the_cell's_moment_μB": 0, "highest_filled_orbital": {"eV": -0.01, "percent_on_the_guest": 10}, "lowest_empty_orbital": {"eV": 1.64, "percent_on_the_guest": 11}}, "0": {"nearest_atoms_Å": {"P": [2.71, 2.73, 2.82, 2.84]}, "guest_off_its_site_Å": 0.64, "largest_move_of_a_host_atom_Å": 0.68, "percent_of_the_trapped_carrier_on_the_guest": 14}, "-1": {"no_atom_moved_in_this_functional": true, "nearest_atoms_Å": {"P": [2.71, 2.71, 2.76, 2.77]}, "guest_off_its_site_Å": 0.22, "largest_move_of_a_host_atom_Å": 0.47, "the_cell's_moment_μB": 0, "highest_filled_orbital": {"eV": 0.7, "percent_on_the_guest": 15}, "lowest_empty_orbital": {"eV": 2.52, "percent_on_the_guest": 5}}}}, "HSE06": {"moments_and_shares": "Hirshfeld's and Voronoi's, in our DFT code", "nearest_atoms_of_the_replaced_atom_Å": {"P": [2.37, 2.37, 2.37, 2.37]}, "by_charge": {"+1": {"nearest_atoms_Å": {"P": [2.82, 2.91, 2.91, 2.91, 3.37, 3.37], "Al": [3.38, 3.39, 3.46, 3.47]}, "guest_off_its_site_Å": 1.05, "largest_move_of_a_host_atom_Å": 1.13, "the_cell's_moment_μB": 0, "highest_filled_orbital": {"eV": -0.01, "percent_on_the_guest": 6}, "lowest_empty_orbital": {"eV": 2.37, "percent_on_the_guest": 7}}, "0": {"nearest_atoms_Å": {"P": [2.73, 2.73, 2.85, 2.86]}, "guest_off_its_site_Å": 0.79, "largest_move_of_a_host_atom_Å": 0.72, "the_cell's_moment_μB": 1, "moment_on_the_guest_μB": 0.08, "highest_filled_orbital": {"eV": 0.54, "percent_on_the_guest": 6}, "lowest_empty_orbital": {"eV": 1.6, "percent_on_the_guest": 7}}, "-1": {"no_atom_moved_in_this_functional": true, "nearest_atoms_Å": {"P": [2.71, 2.71, 2.76, 2.77]}, "guest_off_its_site_Å": 0.22, "largest_move_of_a_host_atom_Å": 0.47, "the_cell's_moment_μB": 0, "highest_filled_orbital": {"eV": 0.62, "percent_on_the_guest": 8}, "lowest_empty_orbital": {"eV": 2.89, "percent_on_the_guest": 2}}}}, "DD-RSH-CAM": {"moments_and_shares": "Hirshfeld's and Voronoi's, in our DFT code", "nearest_atoms_of_the_replaced_atom_Å": {"P": [2.37, 2.37, 2.37, 2.37]}, "by_charge": {"+1": {"nearest_atoms_Å": {"P": [2.82, 2.91, 2.91, 2.91, 3.36, 3.37], "Al": [3.38, 3.39, 3.45, 3.46]}, "guest_off_its_site_Å": 1.06, "largest_move_of_a_host_atom_Å": 1.13, "the_cell's_moment_μB": 0, "highest_filled_orbital": {"eV": 0.0, "percent_on_the_guest": 6}, "lowest_empty_orbital": {"eV": 2.58, "percent_on_the_guest": 7}}, "0": {"nearest_atoms_Å": {"P": [2.73, 2.73, 2.85, 2.86]}, "guest_off_its_site_Å": 0.8, "largest_move_of_a_host_atom_Å": 0.72, "the_cell's_moment_μB": 1, "moment_on_the_guest_μB": 0.08, "highest_filled_orbital": {"eV": 0.55, "percent_on_the_guest": 6}, "lowest_empty_orbital": {"eV": 1.87, "percent_on_the_guest": 7}}, "-1": {"no_atom_moved_in_this_functional": true, "nearest_atoms_Å": {"P": [2.71, 2.71, 2.76, 2.77]}, "guest_off_its_site_Å": 0.22, "largest_move_of_a_host_atom_Å": 0.47, "the_cell's_moment_μB": 0, "highest_filled_orbital": {"eV": 0.63, "percent_on_the_guest": 8}, "lowest_empty_orbital": {"eV": 3.1, "percent_on_the_guest": 2}}}}}, "structure": {"host": {"relaxed_in": "r²SCAN", "relaxed_by": "our DFT code", "cell": {"a": 5.478}, "sites": [["Al", "4a", 0, 0, 0], ["P", "4c", 0.25, 0.25, 0.25]], "starting_structure": "a measured one from the Crystallography Open Database"}, "defect_in_r²SCAN": {"supercell_vectors_Å": [[-8.218, 0.0, 8.218], [0.0, 8.218, 8.218], [-8.218, 8.218, 0.0]], "the_16_nearest_atoms_from_the_guest_by_charge_Å": {"+1": [["P", 1.95, -0.53, -1.96], ["P", -2.0, -0.65, 2.0], ["P", -1.23, 2.23, -1.41], ["P", 1.4, 2.24, 1.22], ["Al", 0.01, -1.8, 2.9], ["Al", -2.9, -1.79, -0.01], ["P", 1.38, -2.88, 1.22], ["P", -1.23, -2.87, -1.39], ["Al", 3.0, -1.73, -0.2], ["Al", 0.19, -1.73, -3.01], ["Al", 2.81, 1.02, 2.6], ["Al", -2.61, 1.02, -2.82], ["Al", -2.71, 1.43, 2.7], ["P", 1.44, -0.33, 4.03], ["P", -4.05, -0.33, -1.45], ["Al", 0.08, -4.4, -0.1]], "0": [["P", 1.75, -1.02, -1.81], ["P", -1.83, -0.98, 1.77], ["P", 1.34, 2.05, 1.4], ["P", -1.44, 2.02, -1.38], ["Al", 2.8, -2.17, 0.01], ["Al", -0.09, -2.15, 2.85], ["Al", -0.07, -2.16, -2.86], ["Al", -2.9, -2.14, 0.02], ["P", 1.28, -3.39, 1.34], ["Al", 2.67, 0.69, 2.73], ["P", -1.4, -3.39, -1.34], ["Al", -2.79, 0.69, -2.72], ["Al", 2.78, 0.79, -2.85], ["Al", -2.9, 0.75, 2.84], ["Al", 2.64, 3.36, 0.01], ["Al", -0.08, 3.35, -2.69]], "-1": [["P", -1.66, -1.42, 1.6], ["P", 1.61, -1.4, -1.67], ["P", 1.51, 1.76, 1.48], ["P", -1.52, 1.73, -1.54], ["Al", -0.04, -2.57, 2.75], ["Al", 2.77, -2.57, -0.07], ["Al", -2.81, -2.57, -0.03], ["Al", 0.0, -2.56, -2.83], ["Al", 2.74, 0.25, 2.71], ["Al", -2.8, 0.22, 2.73], ["Al", -2.76, 0.25, -2.79], ["Al", 2.76, 0.22, -2.82], ["Al", -0.01, 2.97, 2.7], ["Al", 2.72, 2.97, -0.04], ["Al", -2.75, 2.96, -0.05], ["Al", -0.03, 2.95, -2.77]]}}}, "notes": {"on all the methods": ["Charges from +1 to −1 were calculated, in a supercell of 54 atoms whose images lie 11.6 Å apart. There, at one mean-value k-point, away from Γ, VASP relaxed 42 defect structures with PBEsol, and then, with r²SCAN, the best at each charge that the defect held. A relaxation stops, often at its first step in the second functional, once it is predicted to gain under 4 meV more in the first or 8 meV in the second (16 after its first step), and that gain is counted. One that runs out of steps may have up to 50 meV left. The size correction (after Kumagai and Oba) uses a static permittivity of 9.5. Of the structures in PBEsol, 28 began from random distortions, at charges of +1, 0 and −1. Where PBEsol left other forms near the best there, the lowest few were relaxed in r²SCAN too. Last, five in PBEsol began from the best structure of a nearby charge. That stage found no clearly lower state that is counted. Since the first supercell's size can decide between close structures, one more of them, at a charge of +1, was relaxed in r²SCAN in a larger one too. No clearly lower state came of that.", "This Sr has no valence electron left to give once the defect's charge is −1, so at +1 the further holes are on the host's atoms.", "At a charge of +1 the larger supercell changed the energy by far more than is usual, so the two cells may have relaxed to different structures, and the energies and levels there are less sure.", "Only the nearest neighbours are listed, so longer bonds may be left out.", "Every value leaves out spin–orbit coupling, which in r²SCAN narrows the host's gap by 0.02 eV (1%).", "The host was relaxed with its symmetry kept. On a coarser k-mesh that both codes took, VASP's gap with the supercell's PAW files differs from our DFT code's in HSE06 by +0.004 eV (+0.2%), and in DD-RSH-CAM by +0.014 eV (+0.6%).", "DD-RSH-CAM's share of exact exchange comes from the electronic permittivity in r²SCAN, and wasn't made self-consistent. Fitted to the screening in the random-phase approximation on r²SCAN's bands, its inverse range is 1.23 Å⁻¹.", "The search can still miss a lower structure. In 91 settled defects of a random sample, twelve further random starting structures at each charge that they held lowered the least energy at some Fermi level by over 0.1 eV in 11, in r²SCAN's first supercell. The median of those falls was 0.4 eV (17% of the gap), and the largest 1.9 eV. Counting unstable charges too, 27 of 424 states fell by over 0.1 eV. This record's values include no such further random structures.", "To scale any error here, 0.1 eV is 4.4% of this crystal's gap in HSE06. The tests and other runs of ours that the methods' notes cite mostly used earlier builds of the programs."], "on r²SCAN": ["Aligned by the mean electrostatic potential, HSE06's valence-band top lies 0.30 eV below r²SCAN's, and its conduction-band bottom 0.05 eV above r²SCAN's, whose gap is 1.93 eV with the supercell's settings. Unless it is said below, a deep level stays put while those edges move, so its depth changes by that edge's shift.", "With r²SCAN, VASP also relaxed the states that are stable or nearly so in a larger supercell, of 128 atoms whose images lie 15.5 Å apart, and corrected them likewise. That changed their energies by +0.61 eV at +1, +0.09 eV at 0, +0.02 eV at 0 with the hole trapped, −0.04 eV at 0 with the hole trapped in another way and −0.27 eV at −1. The results include those changes, while the structures are the first cell's. Any other charge takes the change of the nearest one that was repeated without a trapped carrier. Counting from the valence-band top, the first cell alone gave (+1/0) at 0.94 eV; (0/−1) at 1.41 eV. A still larger cell might move (0/−1) by up to as much again, either way.", "The level (+1/0) isn't settled, since if the localised hole comes out too deep, it comes out too near the valence band. The crossing (+1/−1) doesn't depend on that, and lies 0.73 eV above the valence-band top. At the level (0/−1) the hole is localised on and around one P (one with 3 Al and 1 Sr neighbours), though it is at the point of spreading. Its energy is taken from the orbital that it empties, in the distorted cell with that orbital filled, since r²SCAN would spread it out, and moves with the valence-band top from r²SCAN to HSE06.", "At a charge of −1, it has 4 P at 2.71 to 2.77 Å, where Al had 4 P at 2.37 Å. At a charge of +1, it has 6 P at 2.81 to 3.42 Å and 2 Al at 3.41 Å, where Al had 4 P at 2.37 Å, and lies 1.0 Å off the site, and one P atom has moved 1.1 Å away from the defect's site, and two P have formed a bond of 2.48 Å. At a charge of 0 the defect has the localised hole. 32% of its orbital is on one P, with 36% in all on two more P and 14% on one Sr, up to 5.1 Å away. The first P's 3 bonds to Al, of 2.30 Å, lengthen by between 0.04 and 0.09 Å, and its bond to Sr, of 2.71 Å, hardly changes. The P moves 0.20 Å relative to those neighbours.", "The following capture's numbers are only for information, and aren't settled, since the carrier is loosely trapped, and in an earlier test in GaN such a one's emission came out 0.8 eV too low, or 23% of its gap. At a charge of 0 the defect can capture an electron from the conduction-band bottom, which frees 1.21 eV. Its luminescence isn't settled, since its relaxation energy depends too much on the supercell, so these numbers are only for information. The atoms then move, by 5.0 amu^½ Å in mass-weighted distance, and give 0.30 eV to phonons, so the emission peaks at 0.91 eV. That relaxation includes its change of −0.16 eV from the first supercell to the larger one in r²SCAN, since that cell changed the two charges' energies unequally. Of the first supercell's 0.46 eV, 0.06 eV is the correction for the cell's size, mostly for the ions' polarisation beyond it. The motion and its forces are only those within the cell. By the forces that set off that motion, the phonons' mean energy is 39 meV, and so the Huang–Rhys factor is 7.8. That makes the band 0.26 eV wide at half its height in the cold, and 0.32 eV at 300 K. The two states' parabolas cross 0.67 eV up, which is the classical barrier to capture without light. Any error in HSE06's gap passes into these energies.", "These numbers aren't settled, and are only for information. Counted from the valence-band top, the runs put the level (+1/0) at 0.39 eV.", "The supercell's shape and volume were held, and the strain around this Sr reaches its images, so the formation energies may be too high or too low.", "In GaN, two holes that spread as far over their neighbours as this one still came out about 0.2 eV too deep, or 6% of its gap, in the larger supercell.", "The chemical potentials rest on energies at 0 K in r²SCAN, by our DFT code, of the elements, the host and any competing phases, each relaxed within its symmetry and searched for lower magnetic states in small cells. Those phases were picked from lists of known and predicted crystals by earlier calculations and learned potentials' estimates, so one may have been missed. Unmeasured cells that seem to be only the host with a little of the guest weren't counted."], "on HSE06": ["Our DFT code then relaxed the perfect cell and four of the defect's structures in HSE06, on the same lattice. The perfect cell's atoms hardly moved. The valence-band top is the perfect cell's highest level, moved by HSE06's step from its k-point to the true top, and the gap of 2.3 eV is HSE06's by our DFT code.", "At each structure's end our DFT code searched for a lower electronic state, with the net spin free. The atoms were held in that search, so it can miss a state that is lower only once they have moved. For the states that count it found none more than 0.03 eV lower.", "With r²SCAN, VASP also relaxed the states that are stable or nearly so in a larger supercell, of 128 atoms whose images lie 15.5 Å apart, and corrected them likewise. That changed their energies by +0.61 eV at +1, +0.02 eV at 0 and −0.27 eV at −1. HSE06 wasn't run in that cell, and its energies at those charges are given the same changes. A still larger cell might move a level by up to as much again, either way. Any other charge takes the change of the nearest one that was repeated without a trapped carrier. Where its own hole is spread and not trapped, that state takes the change of the one without it.", "As the Fermi level rises through the gap, the defect's charge goes from +1 to 0, then −1. (+1/0) lies 0.43 eV above the valence-band top and 1.85 eV below the conduction-band bottom. (0/−1) lies 0.97 eV above the valence-band top and 1.32 eV below the conduction-band bottom.", "Counting from the valence-band top, the study from r²SCAN's energies, in the same gap, has (+1/0) unsettled at 0.39 eV; (0/−1) at 1.07 eV. That study's energy at a charge of 0 isn't plain r²SCAN's, whose self-interaction tends to spread a carrier. The trapped hole's energy is taken from its orbital, as calculated in the same structure without that carrier.", "At a charge of −1, it has 4 P at 2.71 to 2.77 Å, where Al had 4 P at 2.37 Å. At a charge of 0, with one unpaired electron and 66% of the atoms' spin on three P, it has 4 P at 2.73 to 2.86 Å, where Al had 4 P at 2.37 Å, and lies 0.8 Å off the site, and 2 P atoms have moved 0.7 Å away from the defect's site. At a charge of +1, it has 6 P at 2.82 to 3.37 Å and 2 Al at 3.39 Å, where Al had 4 P at 2.37 Å, and lies 1.1 Å off the site, and one P atom has moved 1.1 Å away from the defect's site, and two P have formed a bond of 2.37 Å.", "The defect's own relaxation in HSE06 gained 0.03 eV at +1, 0.01 eV at 0 and 0.00 eV at −1. With self-interaction taken out, the study in r²SCAN traps a hole 1.07 eV from the valence-band top, at a charge of 0. Methods can differ by half an eV or more on such a carrier, even on one structure.", "At a charge of 0 the defect can capture an electron from the conduction-band bottom, which frees 1.32 eV. Its luminescence isn't settled, since its relaxation energy depends too much on the supercell. The atoms then move, by 6.7 amu^½ Å in mass-weighted distance. Any error in HSE06's gap passes into these energies."], "on DD-RSH-CAM": ["Our DFT code then relaxed the perfect cell and four of the defect's structures in DD-RSH-CAM, on the same lattice. The perfect cell's atoms hardly moved. The valence-band top is the perfect cell's highest level, moved by DD-RSH-CAM's step from its k-point to the true top, and the gap of 2.5 eV is DD-RSH-CAM's by our DFT code. DD-RSH-CAM's share of exact exchange falls from 100% at short range to 14% at long range, which is the inverse of the crystal's electronic permittivity, and is half way between at 0.4 Å.", "At each structure's end our DFT code searched for a lower electronic state, with the net spin free. The atoms were held in that search, so it can miss a state that is lower only once they have moved. For the states that count it found none more than 0.03 eV lower.", "With r²SCAN, VASP also relaxed the states that are stable or nearly so in a larger supercell, of 128 atoms whose images lie 15.5 Å apart, and corrected them likewise. That changed their energies by +0.61 eV at +1, +0.02 eV at 0 and −0.27 eV at −1. DD-RSH-CAM wasn't run in that cell, and its energies at those charges are given the same changes. A still larger cell might move a level by up to as much again, either way. Any other charge takes the change of the nearest one that was repeated without a trapped carrier. Where its own hole is spread and not trapped, that state takes the change of the one without it.", "As the Fermi level rises through the gap, the defect's charge goes from +1 to 0, then −1. (+1/0) lies 0.56 eV above the valence-band top and 1.93 eV below the conduction-band bottom. (0/−1) lies 1.12 eV above the valence-band top and 1.37 eV below the conduction-band bottom.", "Counting from the valence-band top, the study from r²SCAN's energies, in HSE06's gap of 2.3 eV, has (+1/0) unsettled at 0.39 eV; (0/−1) at 1.07 eV. That puts (0/−1) 1.21 eV below HSE06's conduction-band bottom. That study's energy at a charge of 0 isn't plain r²SCAN's, whose self-interaction tends to spread a carrier. The trapped hole's energy is taken from its orbital, as calculated in the same structure without that carrier.", "At a charge of −1, it has 4 P at 2.71 to 2.77 Å, where Al had 4 P at 2.37 Å. At a charge of 0, with one unpaired electron and 67% of the atoms' spin on three P, it has 4 P at 2.73 to 2.86 Å, where Al had 4 P at 2.37 Å, and lies 0.8 Å off the site, and 2 P atoms have moved 0.7 Å away from the defect's site. At a charge of +1, it has 6 P at 2.82 to 3.37 Å and 2 Al at 3.38 Å, where Al had 4 P at 2.37 Å, and lies 1.1 Å off the site, and one P atom has moved 1.1 Å away from the defect's site, and two P have formed a bond of 2.39 Å.", "The defect's own relaxation in DD-RSH-CAM gained 0.03 eV at +1, 0.01 eV at 0 and 0.00 eV at −1. With self-interaction taken out, the study in r²SCAN traps a hole 1.07 eV from the valence-band top, at a charge of 0. Methods can differ by half an eV or more on such a carrier, even on one structure.", "At a charge of 0 the defect can capture an electron from the conduction-band bottom, which frees 1.37 eV. Its luminescence isn't settled, since its relaxation energy depends too much on the supercell. The atoms then move, by 6.7 amu^½ Å in mass-weighted distance. Any error in DD-RSH-CAM's gap passes into these energies."]}, "run_times": ["HSE06 single point, with a search for lower states, in our DFT code, 2 runs (54 atoms): 66 to 74 s each on 8 vCPUs (AMD EPYC, Intel Xeon).", "HSE06 relaxation, with a search for lower states, in our DFT code, 5 runs (54 atoms): 26 to 242 s each on 8 vCPUs (AMD EPYC, Intel Xeon).", "HSE06 band edges of the host in our DFT code (2 atoms): 4 s on 16 vCPUs (AMD EPYC).", "DD-RSH-CAM single point, with a search for lower states, in our DFT code, 2 runs (54 atoms): 53 to 87 s each on 8 vCPUs (AMD EPYC, Intel Xeon).", "DD-RSH-CAM relaxation, with a search for lower states, in our DFT code, 5 runs (54 atoms): 34 to 559 s each on 8 vCPUs (AMD EPYC, Intel Xeon).", "DD-RSH-CAM band edges of the host in our DFT code (2 atoms): 5 s on 16 vCPUs (AMD EPYC).", "HSE06 single point of a reference in our DFT code, 2 runs (1 atoms): 11 to 14 s each on 8 vCPUs (AMD EPYC, Intel Xeon).", "r²SCAN single point, with a search for lower states, in our DFT code, 4 runs (54 atoms): 15 to 36 s each on 8 vCPUs (AMD EPYC, Intel Xeon).", "r²SCAN single point of a reference in our DFT code, 2 runs (1 atoms): 3 to 5 s each on 8 vCPUs (AMD EPYC)."]}